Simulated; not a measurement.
{"step": "SiH3Cl* → SiH2Cl* + H*", "covered_by": "CH3*, 12 in the cell, or 7.8 a nm²", "face": "NbSi₂(10-12)", "about": "Part of a network of reactions for the thermal atomic layer deposition of NbSi2 on itself. The slab was cut from the crystal at rev-vdW-DF2's lattice (a = 4.810, c = 6.607 Å), and is 7.6 Å thick, with its lowest 52% of atoms held and Si outermost. In rev-vdW-DF2 it had the lowest surface energy, by only 1 to 3%, of 24 endings of 6 low-index faces that aren't polar, each in its smallest cell, at chemical potentials midway between those of the film's equilibria with its two neighbouring solids. In rev-vdW-DF2's tests of this slab with Cl, CO and an adatom, a finer k-mesh than the energies' moved an energy of adsorption by up to 0.006 eV (0.5%), a wider cell (where the site was the same) by 0.01 eV (1.0%), and more held layers by 0.03 eV (2.5%), where the percentages are of those energies' mean size.", "method": "Plane-wave PAW DFT in our DFT code. rev-vdW-DF2 made the structures and vibrations, from starts that learned potentials proposed, and r²SCAN+rVV10, optB88-vdW and RPBE are single points on those structures. optB88-vdW is close kin to rev-vdW-DF2, so their agreement shows little. RPBE has no dispersion, so it binds large fragments too weakly, to the slab and to each other. A star marks what is adsorbed. Energies are electronic, with no zero-point energy unless they say so. PET-MAD ran with D3 dispersion. The slab is Nb27Si60, with its lowest 45 atoms held, in a cell of 1.53 nm² by 25 Å, with a dipole correction. Its k-mesh is 2×2 shifted for structures and 3×3 shifted for energies, which are extrapolated from a Gaussian smearing of 0.2 eV. Each energy had a search for lower electronic states. rev-vdW-DF2's also tested for a magnet, and the other methods have spin only where it found one. In a bond or a structure the slab's atoms are marked (s) and the layer's (l), and z is from the slab's highest atom under the layer alone. Atoms count as bonded within 1.22 times the sum of their covalent radii plus 0.1 Å, and hollows of different stacking aren't told apart. Wavenumbers are with the slab held still, so by the reduced mass the stretch of a bond to one of its atoms is too low, by up to about half where that atom is much the lighter. The layer is held still too, so the stretch of a heavy atom's bond to one of its light atoms can be several times too low. The layer's copies are spectators, and whatever the equation names is added to them. Every structure has that same count, which stay whole on the slab but are arranged anew, and its energy is taken against the layer alone, as its own search arranged it, which needn't be the lowest way. What is added can squeeze the spectators into the rest of a small cell, which can cost more than on a wide face at this coverage. Only a metal atom that is added, bare or in a complex, may bond to spectators, and not if one of its ligands is their like. Any other bond to one counts as another species, and so as another step. Whether such a layer would form, or last at a process's temperature, isn't tested here. Each reactant and product is at its lowest found, in a cell of its own with the whole layer. But SiH3Cl* was sought by landing the free molecule, so a lower form may lie behind a barrier. A path may pass through such a form, and the values still count from the given one.", "the_layer_alone_in_rev-vdW-DF2": {"copies_by_their_bonds": {"C to 1 Si": 6, "C to 1 Nb and 1 Si; H to 1 Nb": 5, "C to 1 Nb": 1}, "it_rebuilds_the_face": "It moves atoms of the slab by up to about 1.5 Å."}, "search": "The learned potential PET-MAD began 18 scans and 40 guesses with the bonds half made, tried tops in 64 further arrangements of the spectators, and refined the lowest. DFT tried 1 of its lowest paths, and a lower one may exist. Moves between sites, of the spectators too, are taken to be faster than the step.", "known_errors": ["Against 15 barriers of small molecules on Ru, Rh, Ir and NiAl, derived from measurements (three are those of functionals that match molecular beams, one of them RPBE), the mean absolute error was 0.41 eV (46% of the mean size) in rev-vdW-DF2, 0.50 (55%) in r²SCAN+rVV10, 0.35 (39%) in optB88-vdW and 0.16 (18%) in RPBE. On average rev-vdW-DF2 put the 7 from the gas 0.56 eV (77%) too low, the 5 splittings on the surface 0.29 eV (31%) too low and the 3 recombinations 0.28 eV (22%) too high. In rev-vdW-DF2, 29 differences between them of over 0.2 eV (0.87 on average) were 58% off, and 86% had the right sign. So rev-vdW-DF2 missed our pass mark (0.2 eV and 25%, with differences under 50% off and 85% right in sign). RPBE met it. Trends between faces are barely tested. No measured case had a halogen, a precursor or a large ligand, or was on Mo or a silicide.", "That check is of clean faces. Among spectators only two values were checked, water's binding among O on Ru and CO's barrier to burning among O on Rh (with 0.44 of a layer, against the measured 0.5), and the mean absolute error was 0.18 eV (20% of the mean size) in rev-vdW-DF2, 0.33 (37%) in r²SCAN+rVV10, 0.18 (21%) in optB88-vdW and 0.27 (30%) in RPBE. These are too few for a pass.", "A lower arrangement may exist. A fragment that is no step's reactant has seldom had such a start.", "Of 161 random states and tops on covered faces, a search twice as long from another seed found one lower by over 0.1 eV for 29 (18%), by 1.12 eV at most, and only a higher one for 25. It found one for 1 of the 2 that had none.", "In 14 random cases with no spin in the narrower cells, VASP's r²SCAN+rVV10 gave the saddles' heights over their two ends within 0.008 eV of this program's on average (1.0% of their mean size), and 0.04 eV at worst."], "outcome": "The top is a saddle that was converged on DFT's forces, with a negative curvature along its mode. DFT relaxations from its two sides gave the structures before and after it. Those could stop at 0.05 eV/Å, so either may be a shelf and no true minimum.", "top_above_the_reactants_eV": {"covered": {"rev-vdW-DF2": 0.05, "r²SCAN+rVV10": 0.07, "optB88-vdW": 0.05, "RPBE": 0.05, "range": "0.02 eV, of values near zero (0.02 eV without RPBE)"}, "clean": {"rev-vdW-DF2": 0.02, "r²SCAN+rVV10": 0.03, "optB88-vdW": 0.03, "RPBE": 0.02}}, "top_above_the_free_molecule_eV": {"covered": {"rev-vdW-DF2": -0.28, "r²SCAN+rVV10": -0.38, "optB88-vdW": -0.1, "RPBE": 0.7, "range": "1.08 eV, 296% of their mean size (0.28 eV without RPBE)", "signs": "differ, but only by RPBE's"}, "clean": {"rev-vdW-DF2": -0.98, "r²SCAN+rVV10": -1.01, "optB88-vdW": -0.81, "RPBE": -0.19}}, "top_above_the_products_eV": {"covered": {"rev-vdW-DF2": 0.56, "r²SCAN+rVV10": 0.52, "optB88-vdW": 0.55, "RPBE": 0.55, "range": "0.04 eV, 7% of their mean size (0.04 eV without RPBE)"}, "clean": {"rev-vdW-DF2": 0.5, "r²SCAN+rVV10": 0.59, "optB88-vdW": 0.43, "RPBE": 0.47}}, "reaction_energy_eV": {"covered": {"rev-vdW-DF2": -0.51, "r²SCAN+rVV10": -0.45, "optB88-vdW": -0.49, "RPBE": -0.5, "range": "0.06 eV, 12% of their mean size (0.06 eV without RPBE)", "signs": "agree"}, "clean": {"rev-vdW-DF2": -0.48, "r²SCAN+rVV10": -0.57, "optB88-vdW": -0.39, "RPBE": -0.44}}, "rise_of_the_top_from_the_clean_face_eV": {"rev-vdW-DF2": 0.7, "r²SCAN+rVV10": 0.63, "optB88-vdW": 0.71, "RPBE": 0.89, "range": "0.26 eV, 35% of their mean size (0.08 eV without RPBE)", "signs": "agree"}, "rates": {"about": "By transition-state theory, at kT/h over the highest in free energy of the top and the two sides, with no tunnelling, diffusion or count of equivalent paths. Where two fragments meet, a constant is per site, and is to be multiplied by both coverages. The adsorbate's atoms vibrate harmonically on a rigid slab, with imaginary modes and those under 50 cm⁻¹ raised to that, which understates the entropy of what is loosely bound. They leave out the layer's own vibrations and the entropy of its arrangements.", "°C": [200, 300, 400], "forward": {"rev-vdW-DF2_zero_point_change_to_the_top_eV": -0.05, "rev-vdW-DF2_prefactor_over_the_top_at_300_°C_per_s": "1.1e+13", "log10_rate_constant_per_s": {"rev-vdW-DF2": [13.0, 13.0, 13.1], "r²SCAN+rVV10": [12.8, 12.9, 13.0], "optB88-vdW": [12.9, 13.0, 13.1], "RPBE": [13.0, 13.1, 13.1], "range": [0.2, 0.2, 0.1], "range_without_RPBE": [0.2, 0.1, 0.1]}}, "backward": {"rev-vdW-DF2_zero_point_change_to_the_top_eV": -0.04, "rev-vdW-DF2_prefactor_over_the_top_at_300_°C_per_s": "8.2e+12", "log10_rate_constant_per_s": {"rev-vdW-DF2": [7.3, 8.3, 9.1], "r²SCAN+rVV10": [7.8, 8.7, 9.4], "optB88-vdW": [7.5, 8.5, 9.2], "RPBE": [7.4, 8.5, 9.2], "range": [0.5, 0.4, 0.3], "range_without_RPBE": [0.5, 0.4, 0.3]}}, "from_the_gas": {"about": "Of an ideal gas that is trapped at every collision, and then either leaves or takes this step, on 15 sites a nm². It assumes a free way to where the path begins, which may be a ready hole in the layer, so the real chance may be orders of magnitude lower.", "collisions_per_site_and_s_at_10_Pa": [9900.0, 9000.0, 8300.0], "log10_chance_per_collision_if_the_way_in_is_free": {"rev-vdW-DF2": [-1.2, -1.6, -1.9], "r²SCAN+rVV10": [-0.4, -0.8, -1.2], "optB88-vdW": [-3.1, -3.2, -3.2], "RPBE": [-11.7, -10.3, -9.3], "range": [11.3, 9.5, 8.1], "range_without_RPBE": [2.7, 2.4, 2.0]}}}, "in_rev-vdW-DF2": {"apart": {"SiH3Cl*": "Si to 2 Nb and 1 Si; H to 1 Nb (×2)", "H*": "H to 1 Nb and 1 Si", "SiH2Cl*": "Si to 2 Nb and 1 Si; H to 1 Nb"}, "along_the_path": {"before": {"eV_against_the_top_on_the_structures_mesh": -0.05, "parting_Si1–H3_Å": 1.76, "bonded": "Si to 2 Nb and 1 Si; H to 1 Nb (×2)"}, "top": {"eV_against_the_top_on_the_structures_mesh": 0.0, "parting_Si1–H3_Å": 2.18, "bonded": "Si to 2 Nb and 2 Si; H to 1 Nb (×2)"}, "after": {"eV_against_the_top_on_the_structures_mesh": -0.06, "parting_Si1–H3_Å": 2.8, "bonded": "Si to 2 Nb and 2 Si; H to 1 Nb and 1 Si; H to 1 Nb"}}, "at_the_top": {"bonds_to_the_slab_Å": {"Si1–Nb(s)": [2.52, 2.73], "Si1–Si(s)": [2.77, 2.92], "H3–Nb(s)": [1.81], "H4–Nb(s)": [1.92]}, "own_bonds_Å": {"Si1–H2": 1.49, "Si1–H4": 1.67, "Si1–Cl5": 2.14}, "bader_charge_e": -0.75, "bader_charges_e": {"Si1": 1.55, "H2": -0.64, "H3": -0.33, "H4": -0.59, "Cl5": -0.74}, "work_function_eV": {"the_layer_alone": 3.68, "with_it": 3.96}, "wavenumbers_cm-1": "330i 80 100 158 248 291 447 462 607 738 861 1255 1423 1722 2127", "to_the_nearest_spectators_Å": ["H3–C(l) 2.56", "H2–H(l) 2.65", "Cl5–H(l) 2.92"], "structure_Å": "Si1 0.00 0.00 0.29; H2 -1.33 -0.54 0.70; H3 1.67 -1.41 0.25; H4 -0.35 1.61 0.01; Cl5 0.67 0.44 2.28; Nb(s) -0.16 1.63 -1.89; Nb(s) 1.26 -1.23 -1.51; Si(s) 2.24 1.10 -0.90; Si(s) -0.99 -2.60 -0.57; C(l) 2.98 -3.33 1.31; H(l) -3.56 -1.90 0.23; H(l) 0.53 3.22 1.39"}}, "notes": ["In RPBE the reactant lies above the free molecule at this structure, so barriers and rates from that state mean little there."], "doubts": ["The barrier to getting through the layer from the gas has no estimate here, and may be what limits this step."], "notes_on_the_results": {"doubts": ["SiH3Cl*, with the layer, moves an atom of the slab by about 1.59 Å, so it doesn't simply lie on the face as that was cut.", "In rev-vdW-DF2 1 of 4 starts of SiH3Cl* on the clean face didn't stay as they were. The lowest of those became SiH2Cl* + H*, 0.10 eV above the given state, which may be short-lived.", "H*, with the layer, moves an atom of the slab by about 1.4 Å, so it doesn't simply lie on the face as that was cut.", "SiH2Cl*, with the layer, moves an atom of the slab by about 1.49 Å, so it doesn't simply lie on the face as that was cut.", "The top, with the layer, moves an atom of the slab by about 1.61 Å, so it doesn't simply lie on the face as that was cut."]}, "run_times": ["a search for a fragment's layers with the learned potential PET-MAD (167 atoms): 6,294 s on 16 vCPUs (AMD EPYC).", "anneals by molecular dynamics, and relaxations with a learned potential, and not DFT (135 atoms): 96 s on one shared H100.", "relaxations with a learned potential, and not DFT (135 atoms): 2 s on one shared H100.", "rev-vdW-DF2 relaxation of a slab in our DFT code, 5 runs (135 atoms): 147 to 368 s each on 16 vCPUs (AMD EPYC, Intel Xeon).", "rev-vdW-DF2 single point on a slab in our DFT code, with a search for lower electronic states, 3 runs (135 to 140 atoms): 59 to 393 s each on 16 vCPUs (AMD EPYC, Intel Xeon).", "a search for a fragment's poses with the learned potential PET-MAD (92 atoms): 336 s on 16 vCPUs (AMD EPYC).", "a search for a step's saddles with the learned potential PET-MAD, 2 runs (92 to 140 atoms): 641 to 1,382 s each on 16 vCPUs (AMD EPYC, Intel Xeon).", "a search for a fragment's poses among spectators with the learned potential PET-MAD (140 atoms): 1,830 s on 16 vCPUs (Intel Xeon).", "rev-vdW-DF2 search for a saddle and its ends in our DFT code, with the learned potential PET-MAD choosing the steps (140 atoms): 630 s on 16 vCPUs (Intel Xeon).", "r²SCAN+rVV10 single point on a slab in our DFT code, with a search for lower electronic states, 2 runs (135 to 140 atoms): 246 to 408 s each on 16 vCPUs (AMD EPYC, Intel Xeon).", "optB88-vdW single point on a slab in our DFT code, with a search for lower electronic states, 2 runs (135 to 140 atoms): 78 to 86 s each on 16 vCPUs (AMD EPYC).", "RPBE single point on a slab in our DFT code, with a search for lower electronic states, 2 runs (135 to 140 atoms): 64 to 98 s each on 16 vCPUs (AMD EPYC, Intel Xeon).", "rev-vdW-DF2 force constants of an adsorbate by finite differences in our DFT code (140 atoms): 551 s on 16 vCPUs (Intel Xeon)."]}